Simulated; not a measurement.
{"formula": "Sr3Cu2Sc2O5Se2", "space_group": "I4/mmm", "property": "infrared spectrum", "method": {"name": "r²SCAN, from the harmonic vibrations at Γ and the Born charges", "program": "dft", "known_error": "In our tests of r²SCAN on 200 measured infrared and Raman lines of 41 crystals, half of the frequencies were within 1.6% and nine in ten within 7%, soft ones worst, but no intensity was compared with a measurement."}, "notes": ["By symmetry, the optical modes are 4A1g + 2B1g + 6Eg, seen in Raman spectra alone; 6A2u + 7Eu, seen in infrared spectra alone; and B2u, seen in neither.", "Only a few kinds of bond are examined in naming a mode's motion, so it may also stretch others.", "The lines are at their harmonic, transverse frequencies. Stability away from Γ wasn't calculated. Intensities are areas, averaged over directions and for a mole of the formula as it's written. A relative one has the largest as 100, and is null where symmetry forbids the line. Brackets give the direction of the field that is absorbed. Only the main shares of the kinetic energy are given.", "The remaining notes are on the crystal's structure and ground state.", "r²SCAN binds monovalent Cu in oxides too weakly against divalent Cu and the metal, by about 0.1 eV for each Cu atom in our test against measurement. So it makes Cu₂O unstable against CuO and Cu, though the real one is stable.", "r²SCAN puts Cu's and Ag's filled d levels too high, so such a compound's gap is typically 0.8 to 1.5 eV too narrow, and can close."], "caution": "Some of these results are doubtful; see the notes after them.", "values": {"infrared_active_lines": 13, "strongest_line_cm-1": 311, "its_intensity_km_per_mol": 3034, "total_intensity_km_per_mol": 11323, "highest_polar_longitudinal_frequency_cm-1": 812, "lines": [{"frequency_cm-1": 19, "symmetry": "Eu (⊥ c)", "relative_intensity": 14, "raman_active": false, "kinetic_energy": "Sr 86%"}, {"frequency_cm-1": 25, "symmetry": "Eg", "relative_intensity": null, "raman_active": true, "kinetic_energy": "Cu 64%, Se 29%"}, {"frequency_cm-1": 66, "symmetry": "A2u (∥ c)", "relative_intensity": 11, "raman_active": false, "kinetic_energy": "Sr 54%, Se 31%"}, {"frequency_cm-1": 67, "symmetry": "Eu (⊥ c)", "relative_intensity": 2, "raman_active": false, "kinetic_energy": "Cu 59%"}, {"frequency_cm-1": 81, "symmetry": "Eg", "relative_intensity": null, "raman_active": true, "kinetic_energy": "Sr 58%, O 15%"}, {"frequency_cm-1": 97, "symmetry": "B1g", "relative_intensity": null, "raman_active": true, "kinetic_energy": "Cu 100%"}, {"frequency_cm-1": 113, "symmetry": "A2u (∥ c)", "relative_intensity": 7, "raman_active": false, "kinetic_energy": "Cu 52%, O 17%, Sr 15%"}, {"frequency_cm-1": 124, "symmetry": "A1g", "relative_intensity": null, "raman_active": true, "kinetic_energy": "Sr 71%"}, {"frequency_cm-1": 126, "symmetry": "Eu (⊥ c)", "relative_intensity": 5, "raman_active": false, "kinetic_energy": "Se 70%, Cu 20%"}, {"frequency_cm-1": 158, "symmetry": "A2u (∥ c)", "relative_intensity": 1, "raman_active": false, "kinetic_energy": "Se 42%, Sr 28%, Cu 17%"}, {"frequency_cm-1": 159, "symmetry": "Eu (⊥ c)", "relative_intensity": 20, "raman_active": false, "kinetic_energy": "Sr 49%, O 39%"}, {"frequency_cm-1": 162, "symmetry": "Eg", "relative_intensity": null, "raman_active": true, "kinetic_energy": "Se 70%, Cu 24%"}, {"frequency_cm-1": 182, "symmetry": "A2u (∥ c)", "relative_intensity": 3, "raman_active": false, "kinetic_energy": "Sr 63%, Sc 26%"}, {"frequency_cm-1": 184, "symmetry": "A1g", "relative_intensity": null, "raman_active": true, "kinetic_energy": "Se 85%"}, {"frequency_cm-1": 196, "symmetry": "Eg", "relative_intensity": null, "raman_active": true, "kinetic_energy": "Sc 37%, Sr 34%, O 29%"}, {"frequency_cm-1": 205, "symmetry": "B2u", "relative_intensity": null, "raman_active": false, "kinetic_energy": "O 100%"}, {"frequency_cm-1": 218, "symmetry": "B1g", "relative_intensity": null, "raman_active": true, "kinetic_energy": "O 100%"}, {"frequency_cm-1": 228, "symmetry": "Eu (⊥ c)", "relative_intensity": 5, "raman_active": false, "kinetic_energy": "O 76%"}, {"frequency_cm-1": 280, "symmetry": "A1g", "relative_intensity": null, "raman_active": true, "kinetic_energy": "Sc 53%, O 33%"}, {"frequency_cm-1": 306, "symmetry": "Eg", "relative_intensity": null, "raman_active": true, "kinetic_energy": "O 61%, Sc 38%"}, {"frequency_cm-1": 311, "symmetry": "Eu (⊥ c)", "relative_intensity": 100, "raman_active": false, "kinetic_energy": "O 55%, Sc 43%"}, {"frequency_cm-1": 349, "symmetry": "A2u (∥ c)", "relative_intensity": 55, "raman_active": false, "kinetic_energy": "O 69%, Sc 25%"}, {"frequency_cm-1": 487, "symmetry": "A1g", "relative_intensity": null, "raman_active": true, "kinetic_energy": "O 54%, Sc 44%"}, {"frequency_cm-1": 519, "symmetry": "Eg", "relative_intensity": null, "raman_active": true, "kinetic_energy": "O 92%", "motion": "stretches Sc–O"}, {"frequency_cm-1": 520, "symmetry": "Eu (⊥ c)", "relative_intensity": 91, "raman_active": false, "kinetic_energy": "O 92%", "motion": "stretches Sc–O"}, {"frequency_cm-1": 748, "symmetry": "A2u (∥ c)", "relative_intensity": 59, "raman_active": false, "kinetic_energy": "O 90%", "motion": "stretches Sc–O"}]}, "structure": {"cell": {"a": 4.1, "c": 26.681}, "sites": [["Sr", "2a", 0, 0, 0], ["Sr", "4e", 0, 0, 0.1399], ["Cu", "4d", 0, 0.5, 0.25], ["Sc", "4e", 0, 0, 0.4261], ["O", "2b", 0, 0, 0.5], ["O", "8g", 0, 0.5, 0.0834], ["Se", "4e", 0, 0, 0.3045]], "relaxed_in": "r²SCAN", "starting_structure": "a calculated one from the Open Quantum Materials Database"}, "ground_state": {"method": "r²SCAN", "program": "dft", "energy_above_hull_meV_per_atom": 9, "magnetic_order": "none"}, "notes_on_the_results": {"notes": ["The second strongest line, at 520 cm⁻¹, is 91% as strong as the strongest, so a small error could make them change places.", "The Born charges, as means over directions and each element's atoms, are 2.64 for Sr, 0.86 for Cu, 4.17 for Sc, −2.80 for O and −2.00 for Se. A line's dipole needn't follow from the mean Born charges, since their principal values run from 0.45 to 1.07 for Cu and from −4.98 to −1.72 for O.", "The polar mode at 19 cm⁻¹ is so soft that a small error in the forces would move it far.", "The lowest vibration at Γ, at 19 cm⁻¹, is too near zero to tell whether the crystal would distort."]}, "run_times": {"this_property": ["r²SCAN DFPT Γ-point phonons, permittivity and Born charges with their ground state (14 atoms, 81 k-points, further k-points of its own for the field's response): 48 s on 16 vCPUs (AMD EPYC).", "r²SCAN DFPT Γ-point phonons with their ground state (14 atoms, 256 k-points): 63 s on 16 vCPUs (AMD EPYC).", "Together these used 30 vCPU-minutes."]}}